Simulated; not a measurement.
{"material": "amorphous Nd₀.₆B₀.₄O₁.₀₉N₀.₂₇ on GaN", "family": "amorphous insulators on GaN and silicon carbide", "design": {"channel": "GaN", "host": "Nd", "guest": "B", "share": 0.4, "nitrogen": 0.2}, "what": "one periodic stack of amorphous Nd₀.₆B₀.₄O₁.₀₉N₀.₂₇ and GaN(0001), with two interfaces", "formula": "Ga120Nd29B19H18N134O60", "method": "Quenched from the melt with the learned potential PET-MAD, and partly relaxed in r²SCAN (our DFT code) with the channel's inner planes held. The barriers use this stack's line-up, HSE06 edges for the channel, and dielectric-dependent PBE0 edges for the vibrating glass. The channel is two mirrored halves, whose backs are capped with hydrogen and face each other across a gap.", "check_against_measurements": {"summary": "Barriers for holes were compared with 18 photoemission values from three groups, mostly of simple oxides on GaN. A change of insulator within one group's values was 0.63 eV off, against 1.03 eV for predicting no change, but among the metal oxides alone it was hardly better than predicting no change. Barriers for electrons failed the same check (1.6 eV off, no better than no change), and oxynitrides, the interface's own dipole and the other properties are unchecked.", "properties": {"barrier for holes": {"bar": "missed, with an error in a change of 0.63 eV, where 0.5 was allowed and predicting no change gives 1.03", "least_change_taken_as_resolved": "0.65 eV"}}, "failed": {"barrier for electrons": "an error in a change of 1.63 eV, against a bar of 0.50 and 1.60 for predicting no change"}}, "known_limit": "Against 12 measured cases on GaN and SiC, ten of this method's conduction edges were within about 0.8 eV, as often high as low. MgO's was about 3 eV too low, and that of an oxide of Al and Ti 1.5 eV too high. So a change in the barrier for electrons between insulators was no better than predicting none. Where our DFT code holds a lanthanide's 4f shell in the core, it uses pslibrary's PAW files with an added f projector. That projector was set by agreement with VASP, so a repeat in VASP isn't wholly independent.", "caveats": ["The learned potential treated Nd as La. DFT has Nd with its 4f shell in the core, so the edges leave out any 4f levels.", "By our own rule, a cell is partly crystallised if its cations' strongest Bragg peak is over half a perfect crystal's. Glassy ones have 0.15 to 0.4 of it, and some lie between.", "The hybrid's gaps of these glasses can miss those of real films by about 2 eV either way. Silica's is 9.9 eV against a measured 8.9 (Afanas'ev and Stesmans, 2000), and MgO's barriers on GaN are 2.3 eV for holes and 0.1 for electrons, against a measured 1.2 and 2.8 (Supardan and colleagues, 2019)."], "quench_ps": 13.8, "partly_crystallised": false, "strongest_bragg_peak_of_the_cations": 0.192, "barriers_ev": {"electrons": 1.926, "holes": 0.11}, "r2scan_gap_at_one_k_point_ev": 1.499, "largest_force_left_ev_angstrom": 0.552, "structure_from_learned_potential": {"lattice_angstrom": [[9.567, 5.524, 0.0], [-9.567, 5.524, 0.0], [0.0, 0.0, 47.289]], "sites_fractional": [["Ga", 0.9984, 0.499, 0.5923], ["Ga", 0.1657, 0.8289, 0.5904], ["Ga", 0.9991, 0.9954, 0.5928], ["Ga", 0.1733, 0.333, 0.595], ["Ga", 0.3249, 0.661, 0.5959], ["Ga", 0.3316, 0.1612, 0.5912], ["Ga", 0.5053, 0.5006, 0.5945], ["Ga", 0.6549, 0.8308, 0.5937], ["Ga", 0.4992, 0.0, 0.5925], ["Ga", 0.6634, 0.3278, 0.5942], ["Ga", 0.8334, 0.6691, 0.5819], ["Ga", 0.8391, 0.1725, 0.5993], ["N", 0.1628, 0.662, 0.5779], ["N", 0.3313, 0.996, 0.5786], ["N", 0.1652, 0.1633, 0.58], ["N", 0.3386, 0.5015, 0.5811], ["N", 0.4896, 0.8294, 0.58], ["N", 0.499, 0.3303, 0.58], ["N", 0.6654, 0.6693, 0.579], ["N", 0.8303, 0.9993, 0.5821], ["N", 0.6706, 0.1658, 0.5809], ["N", 0.8295, 0.4975, 0.5796], ["N", 0.0025, 0.8334, 0.5773], ["N", 0.0042, 0.334, 0.5815], ["Ga", 0.1671, 0.6657, 0.5376], ["Ga", 0.3339, 0.9997, 0.5376], ["Ga", 0.1666, 0.167, 0.5384], ["Ga", 0.3335, 0.5006, 0.5394], ["Ga", 0.4975, 0.8323, 0.5387], ["Ga", 0.5003, 0.3334, 0.5385], ["Ga", 0.6629, 0.6671, 0.5371], ["Ga", 0.8324, 0.0008, 0.5398], ["Ga", 0.6682, 0.1662, 0.5392], ["Ga", 0.8331, 0.4965, 0.5371], ["Ga", 0.0032, 0.8364, 0.5362], ["Ga", 0.0003, 0.3321, 0.5394], ["N", 0.0, 0.5, 0.5249], ["N", 0.1667, 0.8333, 0.5249], ["N", 0.0, 0.0, 0.5249], ["N", 0.1667, 0.3333, 0.5249], ["N", 0.3333, 0.6667, 0.5249], ["N", 0.3333, 0.1667, 0.5249], ["N", 0.5, 0.5, 0.5249], ["N", 0.6667, 0.8333, 0.5249], ["N", 0.5, 0.0, 0.5249], ["N", 0.6667, 0.3333, 0.5249], ["N", 0.8333, 0.6667, 0.5249], ["N", 0.8333, 0.1667, 0.5249], ["Ga", 0.0, 0.5, 0.4835], ["Ga", 0.1667, 0.8333, 0.4835], ["Ga", 0.0, 0.0, 0.4835], ["Ga", 0.1667, 0.3333, 0.4835], ["Ga", 0.3333, 0.6667, 0.4835], ["Ga", 0.3333, 0.1667, 0.4835], ["Ga", 0.5, 0.5, 0.4835], ["Ga", 0.6667, 0.8333, 0.4835], ["Ga", 0.5, 0.0, 0.4835], ["Ga", 0.6667, 0.3333, 0.4835], ["Ga", 0.8333, 0.6667, 0.4835], ["Ga", 0.8333, 0.1667, 0.4835], ["N", 0.1667, 0.6667, 0.4699], ["N", 0.3333, 1.0, 0.4699], ["N", 0.1667, 0.1667, 0.4699], ["N", 0.3333, 0.5, 0.4699], ["N", 0.5, 0.8333, 0.4699], ["N", 0.5, 0.3333, 0.4699], ["N", 0.6667, 0.6667, 0.4699], ["N", 0.8333, 1.0, 0.4699], ["N", 0.6667, 0.1667, 0.4699], ["N", 0.8333, 0.5, 0.4699], ["N", 0.0, 0.8333, 0.4699], ["N", 1.0, 0.3333, 0.4699], ["Ga", 0.1667, 0.6667, 0.4286], ["Ga", 0.3333, 1.0, 0.4286], ["Ga", 0.1667, 0.1667, 0.4286], ["Ga", 0.3333, 0.5, 0.4286], ["Ga", 0.5, 0.8333, 0.4286], ["Ga", 0.5, 0.3333, 0.4286], ["Ga", 0.6667, 0.6667, 0.4286], ["Ga", 0.8333, 1.0, 0.4286], ["Ga", 0.6667, 0.1667, 0.4286], ["Ga", 0.8333, 0.5, 0.4286], ["Ga", 0.0, 0.8333, 0.4286], ["Ga", 1.0, 0.3333, 0.4286], ["N", 0.0, 0.5, 0.415], ["N", 0.1667, 0.8333, 0.415], ["N", 0.0, 0.0, 0.415], ["N", 0.1667, 0.3333, 0.415], ["N", 0.3333, 0.6667, 0.415], ["N", 0.3333, 0.1667, 0.415], ["N", 0.5, 0.5, 0.415], ["N", 0.6667, 0.8333, 0.415], ["N", 0.5, 0.0, 0.415], ["N", 0.6667, 0.3333, 0.415], ["N", 0.8333, 0.6667, 0.415], ["N", 0.8333, 0.1667, 0.415], ["Ga", 0.0, 0.5, 0.3736], ["Ga", 0.1667, 0.8333, 0.3736], ["Ga", 0.0, 0.0, 0.3736], ["Ga", 0.1667, 0.3333, 0.3736], ["Ga", 0.3333, 0.6667, 0.3736], ["Ga", 0.3333, 0.1667, 0.3736], ["Ga", 0.5, 0.5, 0.3736], ["Ga", 0.6667, 0.8333, 0.3736], ["Ga", 0.5, 0.0, 0.3736], ["Ga", 0.6667, 0.3333, 0.3736], ["Ga", 0.8333, 0.6667, 0.3736], ["Ga", 0.8333, 0.1667, 0.3736], ["N", 0.1667, 0.6667, 0.3601], ["N", 0.3333, 1.0, 0.3601], ["N", 0.1667, 0.1667, 0.3601], ["N", 0.3333, 0.5, 0.3601], ["N", 0.5, 0.8333, 0.3601], ["N", 0.5, 0.3333, 0.3601], ["N", 0.6667, 0.6667, 0.3601], ["N", 0.8333, 1.0, 0.3601], ["N", 0.6667, 0.1667, 0.3601], ["N", 0.8333, 0.5, 0.3601], ["N", 0.0, 0.8333, 0.3601], ["N", 1.0, 0.3333, 0.3601], ["H", 0.3333, 1.0, 0.3385], ["H", 0.1667, 0.1667, 0.3385], ["H", 0.3333, 0.5, 0.3385], ["H", 0.5, 0.8333, 0.3385], ["H", 0.6667, 0.6667, 0.3385], ["H", 0.6667, 0.1667, 0.3385], ["H", 0.8333, 0.5, 0.3385], ["H", 0.0, 0.8333, 0.3385], ["H", 1.0, 0.3333, 0.3385], ["Ga", 0.0028, 0.499, 0.9989], ["Ga", 0.1638, 0.8321, 0.9989], ["Ga", 0.9976, 0.0049, 0.0026], ["Ga", 0.1629, 0.3285, 0.0012], ["Ga", 0.331, 0.6705, 0.9969], ["Ga", 0.3325, 0.1634, 0.9977], ["Ga", 0.4941, 0.5, 0.9984], ["Ga", 0.6562, 0.8314, 0.002], ["Ga", 0.4993, 0.003, 0.9988], ["Ga", 0.6655, 0.3358, 0.0042], ["Ga", 0.8306, 0.6679, 0.0092], ["Ga", 0.8283, 0.1662, 0.9969], ["N", 0.165, 0.6664, 0.013], ["N", 0.3302, 0.9985, 0.0129], ["N", 0.1694, 0.1661, 0.0143], ["N", 0.3301, 0.5007, 0.0119], ["N", 0.4934, 0.835, 0.0142], ["N", 0.4962, 0.3345, 0.0134], ["N", 0.6607, 0.6642, 0.0139], ["N", 0.8258, 0.9987, 0.0134], ["N", 0.6662, 0.1693, 0.0134], ["N", 0.8361, 0.5023, 0.0143], ["N", 0.9979, 0.8361, 0.0138], ["N", 0.9956, 0.3294, 0.0129], ["Ga", 0.1674, 0.6668, 0.0542], ["Ga", 0.3336, 0.0003, 0.0542], ["Ga", 0.1686, 0.1675, 0.0552], ["Ga", 0.3329, 0.5009, 0.0541], ["Ga", 0.4977, 0.8335, 0.0549], ["Ga", 0.4979, 0.3329, 0.0549], ["Ga", 0.6633, 0.6661, 0.0562], ["Ga", 0.8319, 0.0006, 0.0549], ["Ga", 0.6667, 0.1654, 0.0549], ["Ga", 0.8348, 0.4985, 0.0564], ["Ga", 0.003, 0.8361, 0.0561], ["Ga", 0.9989, 0.3322, 0.0544], ["N", 0.0, 0.5, 0.0685], ["N", 0.1667, 0.8333, 0.0685], ["N", 0.0, 0.0, 0.0685], ["N", 0.1667, 0.3333, 0.0685], ["N", 0.3333, 0.6667, 0.0685], ["N", 0.3333, 0.1667, 0.0685], ["N", 0.5, 0.5, 0.0685], ["N", 0.6667, 0.8333, 0.0685], ["N", 0.5, 0.0, 0.0685], ["N", 0.6667, 0.3333, 0.0685], ["N", 0.8333, 0.6667, 0.0685], ["N", 0.8333, 0.1667, 0.0685], ["Ga", 0.0, 0.5, 0.1098], ["Ga", 0.1667, 0.8333, 0.1098], ["Ga", 0.0, 0.0, 0.1098], ["Ga", 0.1667, 0.3333, 0.1098], ["Ga", 0.3333, 0.6667, 0.1098], ["Ga", 0.3333, 0.1667, 0.1098], ["Ga", 0.5, 0.5, 0.1098], ["Ga", 0.6667, 0.8333, 0.1098], ["Ga", 0.5, 0.0, 0.1098], ["Ga", 0.6667, 0.3333, 0.1098], ["Ga", 0.8333, 0.6667, 0.1098], ["Ga", 0.8333, 0.1667, 0.1098], ["N", 0.1667, 0.6667, 0.1234], ["N", 0.3333, 1.0, 0.1234], ["N", 0.1667, 0.1667, 0.1234], ["N", 0.3333, 0.5, 0.1234], ["N", 0.5, 0.8333, 0.1234], ["N", 0.5, 0.3333, 0.1234], ["N", 0.6667, 0.6667, 0.1234], ["N", 0.8333, 1.0, 0.1234], ["N", 0.6667, 0.1667, 0.1234], ["N", 0.8333, 0.5, 0.1234], ["N", 0.0, 0.8333, 0.1234], ["N", 1.0, 0.3333, 0.1234], ["Ga", 0.1667, 0.6667, 0.1648], ["Ga", 0.3333, 1.0, 0.1648], ["Ga", 0.1667, 0.1667, 0.1648], ["Ga", 0.3333, 0.5, 0.1648], ["Ga", 0.5, 0.8333, 0.1648], ["Ga", 0.5, 0.3333, 0.1648], ["Ga", 0.6667, 0.6667, 0.1648], ["Ga", 0.8333, 1.0, 0.1648], ["Ga", 0.6667, 0.1667, 0.1648], ["Ga", 0.8333, 0.5, 0.1648], ["Ga", 0.0, 0.8333, 0.1648], ["Ga", 1.0, 0.3333, 0.1648], ["N", 0.0, 0.5, 0.1783], ["N", 0.1667, 0.8333, 0.1783], ["N", 0.0, 0.0, 0.1783], ["N", 0.1667, 0.3333, 0.1783], ["N", 0.3333, 0.6667, 0.1783], ["N", 0.3333, 0.1667, 0.1783], ["N", 0.5, 0.5, 0.1783], ["N", 0.6667, 0.8333, 0.1783], ["N", 0.5, 0.0, 0.1783], ["N", 0.6667, 0.3333, 0.1783], ["N", 0.8333, 0.6667, 0.1783], ["N", 0.8333, 0.1667, 0.1783], ["Ga", 0.0, 0.5, 0.2197], ["Ga", 0.1667, 0.8333, 0.2197], ["Ga", 0.0, 0.0, 0.2197], ["Ga", 0.1667, 0.3333, 0.2197], ["Ga", 0.3333, 0.6667, 0.2197], ["Ga", 0.3333, 0.1667, 0.2197], ["Ga", 0.5, 0.5, 0.2197], ["Ga", 0.6667, 0.8333, 0.2197], ["Ga", 0.5, 0.0, 0.2197], ["Ga", 0.6667, 0.3333, 0.2197], ["Ga", 0.8333, 0.6667, 0.2197], ["Ga", 0.8333, 0.1667, 0.2197], ["N", 0.1667, 0.6667, 0.2332], ["N", 0.3333, 1.0, 0.2332], ["N", 0.1667, 0.1667, 0.2332], ["N", 0.3333, 0.5, 0.2332], ["N", 0.5, 0.8333, 0.2332], ["N", 0.5, 0.3333, 0.2332], ["N", 0.6667, 0.6667, 0.2332], ["N", 0.8333, 1.0, 0.2332], ["N", 0.6667, 0.1667, 0.2332], ["N", 0.8333, 0.5, 0.2332], ["N", 0.0, 0.8333, 0.2332], ["N", 1.0, 0.3333, 0.2332], ["H", 0.3333, 1.0, 0.2548], ["H", 0.1667, 0.1667, 0.2548], ["H", 0.3333, 0.5, 0.2548], ["H", 0.5, 0.8333, 0.2548], ["H", 0.6667, 0.6667, 0.2548], ["H", 0.6667, 0.1667, 0.2548], ["H", 0.8333, 0.5, 0.2548], ["H", 0.0, 0.8333, 0.2548], ["H", 1.0, 0.3333, 0.2548], ["N", 0.2582, 0.6383, 0.6343], ["Nd", 0.79, 0.039, 0.7252], ["O", 0.0022, 0.4994, 0.9604], ["O", 0.1385, 0.8221, 0.9606], ["O", 0.8439, 0.7819, 0.9171], ["O", 0.8843, 0.78, 0.8193], ["Nd", 0.1382, 0.4843, 0.9248], ["O", 0.7084, 0.6899, 0.6841], ["O", 0.9447, 0.0608, 0.8392], ["O", 0.341, 0.1334, 0.6308], ["O", 0.8283, 0.1109, 0.7756], ["N", 0.3478, 0.0519, 0.7758], ["O", 0.3328, 0.4933, 0.8922], ["B", 0.6408, 0.772, 0.7676], ["Nd", 0.4031, 0.1693, 0.8565], ["Nd", 0.0206, 0.4314, 0.7462], ["O", 0.7426, 0.5593, 0.7721], ["O", 0.614, 0.8158, 0.6315], ["Nd", 0.8508, 0.7229, 0.7254], ["O", 0.0064, 0.6626, 0.8321], ["O", 0.9941, 0.0373, 0.9644], ["Nd", 0.3276, 0.8809, 0.9313], ["O", 0.2423, 0.5434, 0.8491], ["O", 0.3465, 0.1688, 0.959], ["Nd", 0.9558, 0.994, 0.7939], ["Nd", 0.0628, 0.3057, 0.8326], ["B", 0.582, 0.3921, 0.7125], ["Nd", 0.2129, 0.7682, 0.8599], ["Nd", 0.8191, 0.9623, 0.654], ["O", 0.4891, 0.0332, 0.8866], ["O", 0.9533, 0.6043, 0.7489], ["B", 0.2925, 0.3011, 0.803], ["B", 0.3479, 0.5424, 0.8648], ["O", 0.6358, 0.103, 0.7519], ["B", 0.8807, 0.2426, 0.8801], ["O", 0.9958, 0.9468, 0.6301], ["O", 0.4861, 0.3034, 0.8945], ["Nd", 0.5734, 0.2775, 0.7812], ["O", 0.4602, 0.5988, 0.681], ["B", 0.696, 0.0946, 0.777], ["N", 0.5187, 0.4945, 0.9559], ["Nd", 0.0796, 0.3811, 0.6659], ["O", 0.8018, 0.4288, 0.9073], ["B", 0.0006, 0.7631, 0.8157], ["O", 0.8251, 0.3964, 0.775], ["O", 0.5487, 0.5057, 0.7147], ["Nd", 0.3074, 0.3148, 0.7412], ["B", 0.1014, 0.6866, 0.6924], ["O", 0.5112, 0.0247, 0.9602], ["Nd", 0.3452, 0.6162, 0.8004], ["N", 0.4318, 0.8107, 0.7249], ["Nd", 0.6041, 0.639, 0.8983], ["Nd", 0.4388, 0.7929, 0.6685], ["O", 0.6572, 0.9914, 0.6841], ["Nd", 0.7948, 0.9656, 0.9307], ["O", 0.5576, 0.5058, 0.6316], ["O", 0.1947, 0.0599, 0.7164], ["O", 0.8211, 0.2386, 0.8536], ["O", 0.0146, 0.3425, 0.8835], ["B", 0.5993, 0.4397, 0.9582], ["Nd", 0.3937, 0.0134, 0.7276], ["O", 0.0672, 0.1522, 0.9212], ["O", 0.4259, 0.1007, 0.6732], ["Nd", 0.7045, 0.2125, 0.6704], ["B", 0.4947, 0.958, 0.8088], ["O", 0.7936, 0.1411, 0.8988], ["B", 0.4216, 0.0858, 0.6445], ["O", 0.9805, 0.6957, 0.686], ["O", 0.4778, 0.6033, 0.852], ["N", 0.8638, 0.1914, 0.6391], ["O", 0.2096, 0.3254, 0.633], ["O", 0.0035, 0.5463, 0.6321], ["B", 0.3639, 0.6823, 0.7337], ["N", 0.1309, 0.6797, 0.9055], ["O", 0.7261, 0.8707, 0.8793], ["Nd", 0.383, 0.3481, 0.662], ["O", 0.8993, 0.2628, 0.7062], ["B", 0.2316, 0.955, 0.7877], ["O", 0.1475, 0.2941, 0.9616], ["O", 0.6804, 0.3893, 0.9632], ["N", 0.4004, 0.8502, 0.8233], ["O", 0.152, 0.7931, 0.6297], ["Nd", 0.8121, 0.4587, 0.8607], ["B", 0.4932, 0.7568, 0.9478], ["Nd", 0.9388, 0.8838, 0.8691], ["O", 0.6877, 0.7902, 0.7422], ["O", 0.7474, 0.6241, 0.8652], ["N", 0.6049, 0.7609, 0.794], ["O", 0.1168, 0.4506, 0.7924], ["B", 0.5735, 0.6066, 0.6929], ["O", 0.9868, 0.9836, 0.7446], ["B", 0.1432, 0.6618, 0.6332], ["O", 0.2255, 0.8118, 0.6897], ["Nd", 0.3245, 0.2893, 0.9245], ["Nd", 0.6572, 0.2088, 0.9274], ["N", 0.6184, 0.0722, 0.8031], ["Nd", 0.7811, 0.5649, 0.6508], ["Nd", 0.1381, 0.9491, 0.6667], ["O", 0.1686, 0.2154, 0.7871], ["O", 0.5253, 0.7992, 0.9198], ["O", 0.0944, 0.5637, 0.6988], ["Nd", 0.6415, 0.9917, 0.8582], ["O", 0.2762, 0.2762, 0.8323], ["N", 0.9583, 0.9633, 0.6947], ["Nd", 0.636, 0.5815, 0.819], ["O", 0.6188, 0.8001, 0.9636], ["O", 0.2971, 0.5586, 0.7453], ["B", 0.8418, 0.5228, 0.7669], ["O", 0.6756, 0.4152, 0.6907], ["Nd", 0.9426, 0.6476, 0.9344], ["B", 0.0663, 0.1604, 0.9498], ["O", 0.809, 0.1572, 0.9583], ["N", 0.5048, 0.2766, 0.7299], ["O", 0.4877, 0.0225, 0.6322], ["N", 0.3514, 0.6871, 0.9571], ["N", 0.4139, 0.4111, 0.7894], ["O", 0.1873, 0.9614, 0.8675], ["N", 0.1073, 0.8648, 0.7981], ["B", 0.0516, 0.0106, 0.7181], ["O", 0.2209, 0.3276, 0.6949], ["O", 0.6866, 0.3437, 0.6329], ["O", 0.6095, 0.3499, 0.8306]]}, "structure_after_r2scan": {"lattice_angstrom": [[9.567, 5.524, 0.0], [-9.567, 5.524, 0.0], [0.0, 0.0, 47.289]], "sites_fractional": [["Ga", 0.9996, 0.4971, 0.593], ["Ga", 0.1667, 0.8271, 0.5909], ["Ga", 1.0, 0.9939, 0.5941], ["Ga", 0.1759, 0.3325, 0.5967], ["Ga", 0.3265, 0.6594, 0.5968], ["Ga", 0.3319, 0.1592, 0.5926], ["Ga", 0.5075, 0.4975, 0.596], ["Ga", 0.6573, 0.8304, 0.5946], ["Ga", 0.5002, 0.9983, 0.5935], ["Ga", 0.6642, 0.3246, 0.5949], ["Ga", 0.8341, 0.6683, 0.5831], ["Ga", 0.8426, 0.1699, 0.6007], ["N", 0.164, 0.6604, 0.5781], ["N", 0.3324, 0.9949, 0.5791], ["N", 0.1663, 0.1623, 0.5807], ["N", 0.341, 0.5001, 0.5818], ["N", 0.4915, 0.8285, 0.5804], ["N", 0.4996, 0.327, 0.5804], ["N", 0.6656, 0.6673, 0.5794], ["N", 0.8324, 0.9977, 0.5821], ["N", 0.6721, 0.1632, 0.5813], ["N", 0.8305, 0.4962, 0.5801], ["N", 0.0037, 0.8324, 0.5778], ["N", 0.0064, 0.333, 0.582], ["Ga", 0.1672, 0.6655, 0.538], ["Ga", 0.3342, 0.9999, 0.5381], ["Ga", 0.1668, 0.167, 0.5391], ["Ga", 0.3339, 0.5003, 0.54], ["Ga", 0.4976, 0.8322, 0.5392], ["Ga", 0.5001, 0.3328, 0.5391], ["Ga", 0.6629, 0.6669, 0.5377], ["Ga", 0.8328, 0.0008, 0.5402], ["Ga", 0.6685, 0.1656, 0.5398], ["Ga", 0.8331, 0.4965, 0.5376], ["Ga", 0.0031, 0.8363, 0.5367], ["Ga", 0.0008, 0.3317, 0.54], ["N", 0.0, 0.5, 0.5249], ["N", 0.1667, 0.8333, 0.5249], ["N", 0.0, 0.0, 0.5249], ["N", 0.1667, 0.3333, 0.5249], ["N", 0.3333, 0.6667, 0.5249], ["N", 0.3333, 0.1667, 0.5249], ["N", 0.5, 0.5, 0.5249], ["N", 0.6667, 0.8333, 0.5249], ["N", 0.5, 0.0, 0.5249], ["N", 0.6667, 0.3333, 0.5249], ["N", 0.8333, 0.6667, 0.5249], ["N", 0.8333, 0.1667, 0.5249], ["Ga", 0.0, 0.5, 0.4835], ["Ga", 0.1667, 0.8333, 0.4835], ["Ga", 0.0, 0.0, 0.4835], ["Ga", 0.1667, 0.3333, 0.4835], ["Ga", 0.3333, 0.6667, 0.4835], ["Ga", 0.3333, 0.1667, 0.4835], ["Ga", 0.5, 0.5, 0.4835], ["Ga", 0.6667, 0.8333, 0.4835], ["Ga", 0.5, 0.0, 0.4835], ["Ga", 0.6667, 0.3333, 0.4835], ["Ga", 0.8333, 0.6667, 0.4835], ["Ga", 0.8333, 0.1667, 0.4835], ["N", 0.1667, 0.6667, 0.4699], ["N", 0.3333, 1.0, 0.4699], ["N", 0.1667, 0.1667, 0.4699], ["N", 0.3333, 0.5, 0.4699], ["N", 0.5, 0.8333, 0.4699], ["N", 0.5, 0.3333, 0.4699], ["N", 0.6667, 0.6667, 0.4699], ["N", 0.8333, 1.0, 0.4699], ["N", 0.6667, 0.1667, 0.4699], ["N", 0.8333, 0.5, 0.4699], ["N", 0.0, 0.8333, 0.4699], ["N", 1.0, 0.3333, 0.4699], ["Ga", 0.1667, 0.6667, 0.4286], ["Ga", 0.3333, 1.0, 0.4286], ["Ga", 0.1667, 0.1667, 0.4286], ["Ga", 0.3333, 0.5, 0.4286], ["Ga", 0.5, 0.8333, 0.4286], ["Ga", 0.5, 0.3333, 0.4286], ["Ga", 0.6667, 0.6667, 0.4286], ["Ga", 0.8333, 1.0, 0.4286], ["Ga", 0.6667, 0.1667, 0.4286], ["Ga", 0.8333, 0.5, 0.4286], ["Ga", 0.0, 0.8333, 0.4286], ["Ga", 1.0, 0.3333, 0.4286], ["N", 0.0, 0.5, 0.415], ["N", 0.1667, 0.8333, 0.415], ["N", 0.0, 0.0, 0.415], ["N", 0.1667, 0.3333, 0.415], ["N", 0.3333, 0.6667, 0.415], ["N", 0.3333, 0.1667, 0.415], ["N", 0.5, 0.5, 0.415], ["N", 0.6667, 0.8333, 0.415], ["N", 0.5, 0.0, 0.415], ["N", 0.6667, 0.3333, 0.415], ["N", 0.8333, 0.6667, 0.415], ["N", 0.8333, 0.1667, 0.415], ["Ga", 0.0, 0.5, 0.3736], ["Ga", 0.1667, 0.8333, 0.3736], ["Ga", 0.0, 0.0, 0.3736], ["Ga", 0.1667, 0.3333, 0.3736], ["Ga", 0.3333, 0.6667, 0.3736], ["Ga", 0.3333, 0.1667, 0.3736], ["Ga", 0.5, 0.5, 0.3736], ["Ga", 0.6667, 0.8333, 0.3736], ["Ga", 0.5, 0.0, 0.3736], ["Ga", 0.6667, 0.3333, 0.3736], ["Ga", 0.8333, 0.6667, 0.3736], ["Ga", 0.8333, 0.1667, 0.3736], ["N", 0.1667, 0.6667, 0.3601], ["N", 0.3333, 1.0, 0.3601], ["N", 0.1667, 0.1667, 0.3601], ["N", 0.3333, 0.5, 0.3601], ["N", 0.5, 0.8333, 0.3601], ["N", 0.5, 0.3333, 0.3601], ["N", 0.6667, 0.6667, 0.3601], ["N", 0.8333, 1.0, 0.3601], ["N", 0.6667, 0.1667, 0.3601], ["N", 0.8333, 0.5, 0.3601], ["N", 0.0, 0.8333, 0.3601], ["N", 1.0, 0.3333, 0.3601], ["H", 0.3333, 1.0, 0.3385], ["H", 0.1667, 0.1667, 0.3385], ["H", 0.3333, 0.5, 0.3385], ["H", 0.5, 0.8333, 0.3385], ["H", 0.6667, 0.6667, 0.3385], ["H", 0.6667, 0.1667, 0.3385], ["H", 0.8333, 0.5, 0.3385], ["H", 0.0, 0.8333, 0.3385], ["H", 1.0, 0.3333, 0.3385], ["Ga", 0.0062, 0.5016, 0.9969], ["Ga", 0.1682, 0.8343, 0.9972], ["Ga", 0.9991, 0.0078, 0.0016], ["Ga", 0.1644, 0.3311, 0.0003], ["Ga", 0.3361, 0.6733, 0.9963], ["Ga", 0.3316, 0.1649, 0.9987], ["Ga", 0.4961, 0.5006, 0.9978], ["Ga", 0.661, 0.8352, 0.0016], ["Ga", 0.5005, 0.0066, 0.9972], ["Ga", 0.667, 0.3365, 0.0035], ["Ga", 0.8329, 0.6697, 0.0081], ["Ga", 0.8299, 0.167, 0.9956], ["N", 0.1681, 0.6679, 0.0123], ["N", 0.3318, 0.9996, 0.0128], ["N", 0.1683, 0.1685, 0.0146], ["N", 0.3327, 0.5019, 0.0117], ["N", 0.4976, 0.8393, 0.0136], ["N", 0.4991, 0.3365, 0.0135], ["N", 0.6626, 0.6657, 0.0137], ["N", 0.8287, 0.0016, 0.0135], ["N", 0.6681, 0.1706, 0.0129], ["N", 0.8385, 0.5038, 0.0136], ["N", 0.001, 0.8385, 0.0128], ["N", 0.9969, 0.3318, 0.0122], ["Ga", 0.1676, 0.6669, 0.0535], ["Ga", 0.3338, 1.0, 0.0538], ["Ga", 0.1681, 0.1678, 0.0551], ["Ga", 0.333, 0.5009, 0.0538], ["Ga", 0.498, 0.8343, 0.0543], ["Ga", 0.4985, 0.3334, 0.0547], ["Ga", 0.6635, 0.6662, 0.0556], ["Ga", 0.8323, 0.0012, 0.0546], ["Ga", 0.6668, 0.1652, 0.0543], ["Ga", 0.8353, 0.4988, 0.0557], ["Ga", 0.0036, 0.8367, 0.0553], ["Ga", 0.9988, 0.3325, 0.0537], ["N", 0.0, 0.5, 0.0685], ["N", 0.1667, 0.8333, 0.0685], ["N", 0.0, 0.0, 0.0685], ["N", 0.1667, 0.3333, 0.0685], ["N", 0.3333, 0.6667, 0.0685], ["N", 0.3333, 0.1667, 0.0685], ["N", 0.5, 0.5, 0.0685], ["N", 0.6667, 0.8333, 0.0685], ["N", 0.5, 0.0, 0.0685], ["N", 0.6667, 0.3333, 0.0685], ["N", 0.8333, 0.6667, 0.0685], ["N", 0.8333, 0.1667, 0.0685], ["Ga", 0.0, 0.5, 0.1098], ["Ga", 0.1667, 0.8333, 0.1098], ["Ga", 0.0, 0.0, 0.1098], ["Ga", 0.1667, 0.3333, 0.1098], ["Ga", 0.3333, 0.6667, 0.1098], ["Ga", 0.3333, 0.1667, 0.1098], ["Ga", 0.5, 0.5, 0.1098], ["Ga", 0.6667, 0.8333, 0.1098], ["Ga", 0.5, 0.0, 0.1098], ["Ga", 0.6667, 0.3333, 0.1098], ["Ga", 0.8333, 0.6667, 0.1098], ["Ga", 0.8333, 0.1667, 0.1098], ["N", 0.1667, 0.6667, 0.1234], ["N", 0.3333, 1.0, 0.1234], ["N", 0.1667, 0.1667, 0.1234], ["N", 0.3333, 0.5, 0.1234], ["N", 0.5, 0.8333, 0.1234], ["N", 0.5, 0.3333, 0.1234], ["N", 0.6667, 0.6667, 0.1234], ["N", 0.8333, 1.0, 0.1234], ["N", 0.6667, 0.1667, 0.1234], ["N", 0.8333, 0.5, 0.1234], ["N", 0.0, 0.8333, 0.1234], ["N", 1.0, 0.3333, 0.1234], ["Ga", 0.1667, 0.6667, 0.1648], ["Ga", 0.3333, 1.0, 0.1648], ["Ga", 0.1667, 0.1667, 0.1648], ["Ga", 0.3333, 0.5, 0.1648], ["Ga", 0.5, 0.8333, 0.1648], ["Ga", 0.5, 0.3333, 0.1648], ["Ga", 0.6667, 0.6667, 0.1648], ["Ga", 0.8333, 1.0, 0.1648], ["Ga", 0.6667, 0.1667, 0.1648], ["Ga", 0.8333, 0.5, 0.1648], ["Ga", 0.0, 0.8333, 0.1648], ["Ga", 1.0, 0.3333, 0.1648], ["N", 0.0, 0.5, 0.1783], ["N", 0.1667, 0.8333, 0.1783], ["N", 0.0, 0.0, 0.1783], ["N", 0.1667, 0.3333, 0.1783], ["N", 0.3333, 0.6667, 0.1783], ["N", 0.3333, 0.1667, 0.1783], ["N", 0.5, 0.5, 0.1783], ["N", 0.6667, 0.8333, 0.1783], ["N", 0.5, 0.0, 0.1783], ["N", 0.6667, 0.3333, 0.1783], ["N", 0.8333, 0.6667, 0.1783], ["N", 0.8333, 0.1667, 0.1783], ["Ga", 0.0, 0.5, 0.2197], ["Ga", 0.1667, 0.8333, 0.2197], ["Ga", 0.0, 0.0, 0.2197], ["Ga", 0.1667, 0.3333, 0.2197], ["Ga", 0.3333, 0.6667, 0.2197], ["Ga", 0.3333, 0.1667, 0.2197], ["Ga", 0.5, 0.5, 0.2197], ["Ga", 0.6667, 0.8333, 0.2197], ["Ga", 0.5, 0.0, 0.2197], ["Ga", 0.6667, 0.3333, 0.2197], ["Ga", 0.8333, 0.6667, 0.2197], ["Ga", 0.8333, 0.1667, 0.2197], ["N", 0.1667, 0.6667, 0.2332], ["N", 0.3333, 1.0, 0.2332], ["N", 0.1667, 0.1667, 0.2332], ["N", 0.3333, 0.5, 0.2332], ["N", 0.5, 0.8333, 0.2332], ["N", 0.5, 0.3333, 0.2332], ["N", 0.6667, 0.6667, 0.2332], ["N", 0.8333, 1.0, 0.2332], ["N", 0.6667, 0.1667, 0.2332], ["N", 0.8333, 0.5, 0.2332], ["N", 0.0, 0.8333, 0.2332], ["N", 1.0, 0.3333, 0.2332], ["H", 0.3333, 1.0, 0.2548], ["H", 0.1667, 0.1667, 0.2548], ["H", 0.3333, 0.5, 0.2548], ["H", 0.5, 0.8333, 0.2548], ["H", 0.6667, 0.6667, 0.2548], ["H", 0.6667, 0.1667, 0.2548], ["H", 0.8333, 0.5, 0.2548], ["H", 0.0, 0.8333, 0.2548], ["H", 1.0, 0.3333, 0.2548], ["N", 0.2619, 0.64, 0.6348], ["Nd", 0.7959, 0.0363, 0.7261], ["O", 0.0067, 0.5028, 0.9585], ["O", 0.1517, 0.8217, 0.959], ["O", 0.8499, 0.7821, 0.9152], ["O", 0.8772, 0.7674, 0.8147], ["Nd", 0.1354, 0.4789, 0.921], ["O", 0.7097, 0.6803, 0.681], ["O", 0.9317, 0.0417, 0.8359], ["O", 0.3395, 0.1289, 0.6323], ["O", 0.8139, 0.0835, 0.7756], ["N", 0.3357, 0.0544, 0.77], ["O", 0.3416, 0.488, 0.8935], ["B", 0.6521, 0.7585, 0.769], ["Nd", 0.41, 0.1678, 0.8589], ["Nd", 0.0265, 0.4317, 0.7468], ["O", 0.7315, 0.5337, 0.7722], ["O", 0.6214, 0.817, 0.6324], ["Nd", 0.8414, 0.6982, 0.7219], ["O", 0.0152, 0.6743, 0.8321], ["O", 0.9925, 0.0442, 0.9638], ["Nd", 0.3412, 0.8661, 0.9297], ["O", 0.2397, 0.5203, 0.8499], ["O", 0.3322, 0.1744, 0.961], ["Nd", 0.9539, 0.9842, 0.7907], ["Nd", 0.0658, 0.2857, 0.8326], ["B", 0.5885, 0.3864, 0.7126], ["Nd", 0.2291, 0.7896, 0.8586], ["Nd", 0.8211, 0.955, 0.6562], ["O", 0.4607, 0.9905, 0.8791], ["O", 0.9433, 0.5896, 0.7472], ["B", 0.2975, 0.2795, 0.8071], ["B", 0.3493, 0.527, 0.865], ["O", 0.6321, 0.0922, 0.7511], ["B", 0.8748, 0.2351, 0.8786], ["O", 0.9963, 0.9451, 0.6313], ["O", 0.4875, 0.2639, 0.9014], ["Nd", 0.5732, 0.2644, 0.7807], ["O", 0.4602, 0.5853, 0.6799], ["B", 0.6853, 0.0749, 0.7762], ["N", 0.5211, 0.4949, 0.9555], ["Nd", 0.0874, 0.371, 0.6693], ["O", 0.8176, 0.4339, 0.9056], ["B", 1.0, 0.7603, 0.8126], ["O", 0.8246, 0.3805, 0.7731], ["O", 0.5629, 0.5055, 0.7138], ["Nd", 0.2867, 0.2528, 0.7456], ["B", 0.1119, 0.6797, 0.6915], ["O", 0.5095, 0.0359, 0.959], ["Nd", 0.335, 0.5974, 0.8025], ["N", 0.4542, 0.8149, 0.7225], ["Nd", 0.6136, 0.6459, 0.8956], ["Nd", 0.4454, 0.7833, 0.6696], ["O", 0.6626, 0.9883, 0.6844], ["Nd", 0.8051, 0.9688, 0.9274], ["O", 0.5635, 0.4947, 0.6323], ["O", 0.1924, 0.0327, 0.714], ["O", 0.8232, 0.2345, 0.8516], ["O", 0.0095, 0.3289, 0.8834], ["B", 0.5996, 0.4375, 0.9574], ["Nd", 0.4059, 0.0116, 0.725], ["O", 0.0752, 0.1599, 0.9207], ["O", 0.4347, 0.1047, 0.6741], ["Nd", 0.7137, 0.2049, 0.671], ["B", 0.4846, 0.9325, 0.8071], ["O", 0.7798, 0.1333, 0.8969], ["B", 0.4246, 0.0842, 0.6456], ["O", 0.9899, 0.6882, 0.6851], ["O", 0.4785, 0.5867, 0.8517], ["N", 0.8736, 0.1841, 0.6403], ["O", 0.2176, 0.3264, 0.6344], ["O", 0.0049, 0.543, 0.6326], ["B", 0.3689, 0.7029, 0.7365], ["N", 0.1449, 0.6802, 0.9031], ["O", 0.729, 0.869, 0.8776], ["Nd", 0.3825, 0.3373, 0.6639], ["O", 0.9054, 0.2594, 0.7062], ["B", 0.2231, 0.9526, 0.7826], ["O", 0.1496, 0.3025, 0.9608], ["O", 0.6794, 0.3854, 0.9626], ["N", 0.3904, 0.8219, 0.8209], ["O", 0.1502, 0.7894, 0.6299], ["Nd", 0.8296, 0.4622, 0.8582], ["B", 0.5112, 0.7616, 0.9478], ["Nd", 0.9323, 0.8674, 0.8636], ["O", 0.7429, 0.8099, 0.7484], ["O", 0.7518, 0.6179, 0.863], ["N", 0.5801, 0.7202, 0.7921], ["O", 0.1079, 0.4187, 0.7925], ["B", 0.5765, 0.5961, 0.691], ["O", 0.0283, 0.0569, 0.7426], ["B", 0.1452, 0.6598, 0.6336], ["O", 0.2361, 0.8047, 0.688], ["Nd", 0.3291, 0.2927, 0.9253], ["Nd", 0.6688, 0.2189, 0.9272], ["N", 0.6045, 0.052, 0.802], ["Nd", 0.7836, 0.5485, 0.6515], ["Nd", 0.1335, 0.9316, 0.6674], ["O", 0.1666, 0.1928, 0.7935], ["O", 0.5416, 0.8033, 0.9197], ["O", 0.1048, 0.5576, 0.6987], ["Nd", 0.6459, 0.9897, 0.8547], ["O", 0.287, 0.2754, 0.8368], ["N", 0.9476, 0.9352, 0.6973], ["Nd", 0.6301, 0.56, 0.8177], ["O", 0.6386, 0.8118, 0.9631], ["O", 0.2837, 0.5946, 0.7516], ["B", 0.8338, 0.5043, 0.7654], ["O", 0.6908, 0.4117, 0.6918], ["Nd", 0.9621, 0.6571, 0.9304], ["B", 0.0703, 0.1675, 0.9493], ["O", 0.8089, 0.1568, 0.9572], ["N", 0.5069, 0.2688, 0.7289], ["O", 0.4876, 0.018, 0.633], ["N", 0.3686, 0.6926, 0.957], ["N", 0.4177, 0.3687, 0.7906], ["O", 0.1823, 0.9647, 0.864], ["N", 0.1012, 0.8586, 0.7936], ["B", 0.0559, 0.0099, 0.7176], ["O", 0.2216, 0.3103, 0.697], ["O", 0.6913, 0.3312, 0.6332], ["O", 0.6185, 0.34, 0.8324]]}, "definitions": "The barrier for holes is the channel's valence edge less the insulator's, and that for electrons is the insulator's conduction edge less the channel's. By our own rule, the glass's valence edge passes over one filled level for every 20 anions, which in oxides usually puts it 0.2 to 0.7 eV under the highest, and with nitrogen can put it further. Its conduction edge passes over up to as many empty levels that are spread over fewer than ten atoms.", "run_times": ["r²SCAN and HSE06 on the channel's crystal in our DFT code (4 atoms): 11 s on 16 vCPUs (Intel Xeon).", "melt, quench and vibrations of the glass with PET-MAD, 6 runs (106 atoms): 1,444 to 1,921 s each on 4 vCPUs (AMD EPYC).", "r²SCAN relaxation of the glass in our DFT code, 6 runs (106 atoms): 229 to 517 s each on 16 vCPUs (AMD EPYC, Intel Xeon).", "levels of the glass in our DFT code, once with HSE06 and twice with dielectric-dependent PBE0, 6 runs (106 atoms): 232 to 875 s each on 16 vCPUs (AMD EPYC, Intel Xeon).", "melt and quench of the insulator on the channel with PET-MAD, 10 runs (290 atoms): 1,197 to 2,632 s each on 16 vCPUs (AMD EPYC).", "r²SCAN relaxation of the stack in our DFT code, 10 runs (380 atoms): 529 to 1,975 s each on 16 vCPUs (AMD EPYC, Intel Xeon)."]}